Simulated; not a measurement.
{"formula": "Ti3C2P", "space_group": "P6_3/mmc", "property": "orbital make-up of the electronic states", "method": {"name": "r²SCAN, with Löwdin's projections of the states", "program": "our DFT code", "known_error": "In our tests on 61 crystals, our DFT code and VASP agreed within 0.05 eV on a centre and 1 point on a share nine times in ten, but another choice of orbitals often changes a share by 10 to 60% of itself, and typically moves a centre by 0.1 eV, or by 0.3 for an early metal's d and 0.7 for a metal's p."}, "notes": ["Our DFT code projects the states on free atoms' orbitals, made orthogonal by Löwdin's method, and our own script averages over energy, so counts and shares are approximate.", "A shell's centre is the mean energy of the middle 80% of its filled states, over all its element's atoms, and its marks are the means around their 10% and 90% points. Its count includes its share of the bonds, so a formally empty shell has one too.", "Energies are from the Fermi level, and states are counted down to −17 eV. A shell may have gaps between its marks, so its centre is a mean and needn't be a level. Weight in a distant band can pull a mark far out, and the centre too.", "Densities of states are of both spins, and are converged to about 5%, except beside narrow peaks and in dips. Those at the Fermi level are averaged over about 0.1 eV, so beside a steep edge they take in its tail.", "The rest of the states lies in shells that aren't named, such as most elements' outer s, or in no orbital, as between the atoms. Most metals' empty p shells aren't projected on, so their neighbours' counts and shares take in part of that weight."], "structure": {"cell": {"a": 3.154, "c": 16.367}, "sites": [["Ti", "2a", 0, 0, 0], ["Ti", "4f", "1/3", "2/3", 0.1448], ["C", "4f", "1/3", "2/3", 0.5772], ["P", "2b", 0, 0, 0.25]], "relaxed_in": "r²SCAN", "starting_structure": "a calculated one, made by putting other elements into a structure from the Materials Project or the Crystallography Open Database and relaxing it with the learned potential PET-OMat"}, "values": {"filled_shells": {"Ti 3d": {"electrons_per_atom": 2.8, "centre_eV": -2.99, "lower_mark_eV": null, "upper_mark_eV": -0.7}, "C 2p": {"electrons_per_atom": 3.4, "centre_eV": -3.27, "lower_mark_eV": -5.0, "upper_mark_eV": -2.0}, "P 3p": {"electrons_per_atom": 3.8, "centre_eV": -3.47, "lower_mark_eV": -5.7, "upper_mark_eV": -1.0}}, "states_at_the_fermi_level_per_eV_per_atom": 0.38, "mean_states_per_eV_per_atom_in_ranges_from_the_fermi_level": {"−1.5 to 0 eV": 0.27, "−0.3 to 0 eV": 0.38, "0 to 0.3 eV": 0.38, "0 to 1.5 eV": 0.39}, "shares_at_the_fermi_level_percent": {"Ti 3d": 78, "P 3p": 11, "C 2p": 7, "the rest": 4}, "states_at_the_fermi_level_per_eV_per_atom_of_its_element": {"Ti 3d": 0.6, "C 2p": 0.085, "P 3p": 0.24}}, "ground_state": {"method": "r²SCAN", "program": "our DFT code", "energy_above_hull_meV_per_atom": 1, "magnetic_order": "none"}, "notes_on_the_results": {"notes": ["Part of Ti 3d lies far down, among the s bands, which pull its lower mark down to −7.9 eV, so that isn't given as a value.", "Within 1.5 eV of the Fermi level the density of states, per eV and atom and averaged over about 0.1 eV, is highest (0.79) at +1.35 eV. Within 1.5 eV of the Fermi level it is lowest (0.16) at +0.55 eV."]}, "run_times": {"this_property": ["Our DFT code, r²SCAN single point with density of states (12 atoms, 507 k-points, 2,304-point k-mesh for the density of states): 14 s on 16 vCPUs (AMD EPYC)."]}}